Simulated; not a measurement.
{"formula": "NaTl2SrBr5", "space_group": "Cmc2_1", "property": "electric field gradients and quadrupole couplings", "method": {"name": "r²SCAN+rVV10", "program": "dft", "known_error": "In our tests on 74 crystals, 83 quadrupole couplings of various elements lay typically 10% from the measured ones, and within 25% four times in five, though small ones can be far off."}, "notes": ["The gradients are for atoms at rest. Vzz is the tensor's principal value of largest size. A coupling is the size of eQVzz/h, for the isotope's tabulated quadrupole moment Q (Stone, IAEA, INDC(NDS)-0833, 2021). A site's number counts its element's sites in the structure's order.", "Spin–orbit coupling is left out, which can move the gradients at and beside Tl. In our tests it moved some heavy elements' by next to nothing, and Bi's in Bi₂Se₃ by over half.", "We haven't compared a gradient at Tl1 and Tl2 with measurement, so the known error doesn't cover it.", "The remaining notes are on the crystal's structure and ground state.", "Without spin–orbit coupling, the gap in r²SCAN+rVV10 of a halide of Tl or Pb is typically about 10% too narrow.", "With spin–orbit coupling a gap in r²SCAN+rVV10 is usually too narrow, so it needn't be nearer the real one than the gap without."], "caution": "Some of these results are doubtful; see the notes after them.", "structure": {"cell": {"a": 4.527, "b": 18.933, "c": 13.876}, "sites": [["Na", "4a", 0, 0.0292, 0], ["Tl", "4a", 0, 0.3726, 0.1602], ["Tl", "4a", 0, 0.4021, 0.7766], ["Sr", "4a", 0, 0.2836, 0.4444], ["Br", "4a", 0, 0.0081, 0.691], ["Br", "4a", 0, 0.1251, 0.4584], ["Br", "4a", 0, 0.1864, 0.0859], ["Br", "4a", 0, 0.2242, 0.7957], ["Br", "4a", 0, 0.4388, 0.396]], "relaxed_in": "r²SCAN+rVV10", "starting_structure": "a calculated one from the Alexandria database"}, "values": {"sites": {"Na": {"Vzz_1e21_V_per_m2": 0.81, "asymmetry": 0.73, "isotope": "23Na", "quadrupole_coupling_size_MHz": 2.04, "highest_NQR_line_MHz": 1.11}, "Tl1": {"Vzz_1e21_V_per_m2": 6.38, "asymmetry": 0.01}, "Tl2": {"Vzz_1e21_V_per_m2": 7.53, "asymmetry": 0.72}, "Sr": {"Vzz_1e21_V_per_m2": 2.1, "asymmetry": 0.22, "isotope": "87Sr", "quadrupole_coupling_size_MHz": 15.5, "highest_NQR_line_MHz": 2.57}, "Br1": {"Vzz_1e21_V_per_m2": -8.18, "asymmetry": 0.27, "Vzz_axis": "towards a neighbouring Na", "isotope": "79Br", "quadrupole_coupling_size_MHz": 61.1, "highest_NQR_line_MHz": 30.9}, "Br2": {"Vzz_1e21_V_per_m2": 1.98, "asymmetry": 0.3, "Vzz_axis": "at 54° to its shortest bond (to Na)", "isotope": "79Br", "quadrupole_coupling_size_MHz": 14.8, "highest_NQR_line_MHz": 7.48}, "Br3": {"Vzz_1e21_V_per_m2": -2.4, "asymmetry": 0.64, "Vzz_axis": "at 71° to its shortest bond (to Sr)", "isotope": "79Br", "quadrupole_coupling_size_MHz": 17.9, "highest_NQR_line_MHz": 9.53}, "Br4": {"Vzz_1e21_V_per_m2": -5.44, "asymmetry": 0.32, "Vzz_axis": "at 68° to its shortest bond (to Sr)", "isotope": "79Br", "quadrupole_coupling_size_MHz": 40.6, "highest_NQR_line_MHz": 20.7}, "Br5": {"Vzz_1e21_V_per_m2": -4.23, "asymmetry": 0.86, "Vzz_axis": "along a", "isotope": "79Br", "quadrupole_coupling_size_MHz": 31.6, "highest_NQR_line_MHz": 17.6}}}, "ground_state": {"method": "r²SCAN+rVV10", "program": "dft", "energy_above_hull_meV_per_atom": 47, "magnetic_order": "none"}, "notes_on_the_results": {"notes": ["By Löwdin's projections, Br1's p orbital along the axis of Vzz holds 1.90 electrons, and the two across it 1.78 each on average; Br4's p orbital along the axis of Vzz holds 1.83 electrons, and the two across it 1.79 each on average; Br5's p orbital along the axis of Vzz holds 1.89 electrons, and the two across it 1.83 each on average. These counts move charge from anions to cations, so they compare only between sites with like neighbours, and to about 0.03 electron. In our tests an imbalance of under 0.2 electron followed the gradient poorly.", "Where the asymmetry is near 1, Vzz's sign and axis say little.", "The remaining notes are on the crystal's structure and ground state.", "The crystal's relaxation moved far from the starting structure."]}, "run_times": {"this_property": ["r²SCAN+rVV10 single point with electric field gradients (18 atoms, 80 k-points): 29 s on 16 vCPUs (Intel Xeon).", "r²SCAN+rVV10 single point (18 atoms, 80 k-points): 23 s on 16 vCPUs (AMD EPYC).", "Together these used 14 vCPU-minutes."]}}